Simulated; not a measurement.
{"formula": "C16H16N2O4Se", "space_group": "C2/c", "property": "spin–orbit splittings at the band edges", "method": {"name": "r²SCAN with spin–orbit coupling", "program": "dft", "known_error": "In our tests on 11 semiconductors with no atom heavier than tellurium, r²SCAN's split-off energies were typically 5% under the measured ones (in Carrier and Wei, arXiv:cond-mat/0403409), while its gaps are usually too narrow, and its spin splittings have had only one test against measurement (Sakano et al., arXiv:1205.3005)."}, "notes": ["The bands, and so the gap, were made self-consistent with spin–orbit coupling, with no atom moved.", "The crystal has an inversion, which with time reversal keeps every level twofold, so no band's spins are split.", "Coordinates of k are in the reciprocal axes of the conventional cell.", "The remaining notes are on the crystal's structure and ground state.", "The gap in r²SCAN+rVV10 is typically 20 to 30% too narrow, by our tests."], "values": {"r²SCAN_gap_without_the_coupling_eV": 1.9, "r²SCAN_gap_with_the_coupling_eV": 1.9, "valence_top_at": "zone-boundary point k = (1, 0, 0)", "conduction_bottom_at": "zone-boundary point k = (1, 0, 0)", "valence_spin_splitting_meV": 0, "valence_spin_splitting_coefficient_α_eV_Å": 0, "conduction_spin_splitting_meV": 0, "conduction_spin_splitting_coefficient_α_eV_Å": 0}, "structure": {"cell": {"a": 15.914, "b": 10.228, "c": 9.048, "beta": 93.73}, "sites": [["C", "8f", 0.0218, 0.0459, 0.4655], ["C", "8f", 0.0729, 0.4409, 0.6694], ["C", "8f", 0.0869, 0.0202, 0.364], ["C", "8f", 0.114, 0.1059, 0.8291], ["C", "8f", 0.1242, 0.1254, 0.2937], ["C", "8f", 0.1336, 0.5007, 0.0668], ["C", "8f", 0.174, 0.1204, 0.7269], ["C", "8f", 0.184, 0.1019, 0.1925], ["H", "8f", 0.0083, 0.1488, 0.4824], ["H", "8f", 0.0338, 0.3691, 0.6073], ["H", "8f", 0.09, 0.1921, 0.8816], ["H", "8f", 0.1079, 0.392, 0.7613], ["H", "8f", 0.1066, 0.225, 0.3182], ["H", "8f", 0.1953, 0.2162, 0.6938], ["H", "8f", 0.2124, 0.1812, 0.1337], ["H", "8f", 0.2295, 0.4503, 0.4482], ["O", "8f", 0.1331, 0.3854, 0.0299], ["O", "8f", 0.1865, 0.4113, 0.5242], ["N", "8f", 0.2087, 0.0187, 0.6599], ["Se", "4e", 0, 0.4277, 0.25]], "relaxed_in": "r²SCAN+rVV10", "starting_structure": "a measured one from the Crystallography Open Database"}, "ground_state": {"method": "r²SCAN+rVV10", "program": "dft", "energy_above_hull_meV_per_atom": 200, "magnetic_order": "none"}, "notes_on_the_results": {"notes": ["Without the coupling, neither edge is a threefold level that lies clear of the other bands, so no split-off energy is given.", "The remaining notes are on the crystal's structure and ground state.", "Its volume ends 7% smaller than in the measured structure from which it began. The calculation leaves out thermal and zero-point expansion."]}, "run_times": {"this_property": ["r²SCAN single point, 2 runs (78 atoms): 27 s (18 k-points) and 33 s (60 k-points) on 16 vCPUs (Intel Xeon).", "r²SCAN single point with band energies, 2 runs (78 atoms, 18 k-points): 16 s (bands at 5 k-points) and 80 s (bands at 52 k-points) on 16 vCPUs (Intel Xeon).", "r²SCAN+SOC single point with band energies (78 atoms, 18 k-points, with a search for the band edges over many further k-points): 51 s on 16 vCPUs (Intel Xeon).", "Together these used 55 vCPU-minutes."]}}